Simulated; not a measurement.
{"formula": "Ga5Sn2", "space_group": "C2/m", "property": "optical response and colour of a metal", "method": {"name": "r²SCAN", "program": "dft", "known_error": "In our tests on 21 metals, its reflectance near 633 nm missed the measured one by 4 percentage points in the median, but by 19 to 28 in copper, TiN and AuAl₂, and in an earlier test by 38 in VN."}, "notes": ["The spectrum is that of independent particles, without local fields or spin–orbit coupling. The free electrons' damping isn't calculated, but taken as 0.1 eV. The transitions between bands are smeared by 0.1 eV, and their lifetimes, which would smooth peaks and dips, are left out.", "A reflectance is a flat surface's at normal incidence, and the colour is that of its mirror reflection in daylight. They and ε are means over polarisations. The film is free-standing and has that mean ε, and the sunlight is AM1.5G. The sphere is far smaller than the wavelength, and a value for a range is a mean over photon energy.", "The lowest plasmon is taken as the first energy at which ε₁ rises through zero with an ε₂ under 2, or under 5 if that zero is sharp. The strongest peak of energy loss can lie far higher. Over 8 eV ε₁ often grazes zero, so the plasmon can be many eV wide, and another zero could have counted. Its energy hasn't been tested against measurement.", "The remaining notes are on the crystal's structure and ground state.", "r²SCAN puts grey tin, the reference for Sn, about 0.1 eV per atom too far below white tin, the metal (against the real difference in Mehl et al., arXiv:2010.07168). So a metal's formation energy can be about 0.1 eV too high for each Sn atom, as our fit to measured intermetallics also finds, with a wide scatter. That changes its energy above the hull only where elemental Sn is a competing phase."], "caution": "The crystal's structure or ground state is in some doubt; see the notes after the results.", "structure": {"cell": {"a": 12.438, "b": 4.078, "c": 7.635, "beta": 128.19}, "sites": [["Ga", "2a", 0, 0, 0], ["Ga", "4i", 0.1291, 0, 0.6349], ["Ga", "4i", 0.2307, 0, 0.09], ["Sn", "4i", 0.3756, 0, 0.6569]], "relaxed_in": "r²SCAN", "starting_structure": "a calculated one from the Alexandria database"}, "values": {"unscreened_plasma_energy_of_free_electrons_eV": 7.21, "least_unscreened_plasma_energy_over_polarisations_eV": 4.62, "polarisation_of_plasmon_and_onset": "in the direction in which the crystal conducts best", "lowest_plasmon_eV": 13.62, "interband_onset_eV": null, "reflectance_percent": {"450 nm": 81, "550 nm": 81, "633 nm": 78, "650 nm": 78}, "permittivity_at_633_nm": {"ε1": -28, "ε2": 35}, "interband_ε2": {"0.5 eV": 116, "0.75 eV": 85, "1 eV": 74, "1.25 eV": 56, "1.5 eV": 48, "2 eV": 34, "3 eV": 11, "5 eV": 3.1}, "plasmonic_quality_−ε1/ε2_at_633_nm": 0.8, "colour_CIELAB": {"L*": 92, "a*": -1, "b*": 0, "C*": 1}, "sunlight_absorbed_by_an_opaque_piece_percent": 20, "daylight_through_a_10_nm_film_percent": 10, "width_of_hyperbolic_range_eV": 0.0, "absorption_of_a_small_sphere_in_water_um2_per_um3": {"400 to 700 nm": 6.0, "700 to 1350 nm": 1.8}, "mean_interband_ε2_from_800_to_2500_nm": 73}, "ground_state": {"method": "r²SCAN", "program": "dft", "energy_above_hull_meV_per_atom": 114, "magnetic_order": "none"}, "notes_on_the_results": {"notes": ["The free electrons' plasma energy is 7.21 eV (8.3 along b, 8.1 at 20° from c and 4.6 at 18° from a). The plasmon is given for light polarised in the direction in which the crystal conducts best. With the transitions between bands, the lowest plasmon lies at 13.62 eV, where that polarisation's ε₁ rises through zero and ε₂, with the free electrons' part, is 0.14.", "For light polarised in the direction in which the crystal conducts best, the ε₂ of the transitions between bands is already over 1 at 0.3 eV, the lowest energy that is looked at, so no onset is given. A clear window, in which it stays under 1 just above the plasmon, is looked for only where the plasmon lies under 5 eV.", "At 633 nm, by axis, ε is −43 + 28i at 14° from c, −31 + 32i along b and −8.9 + 44i at 24° from a. Depending on the polarisation, the reflectance runs from 69 to 86%, a contrast of 17 points.", "The absorption of a small sphere of it in water has no strong, clear peak between 0.5 and 5 eV, but rises to 60 μm² per μm³ by 5 eV. The sphere's plasmon needs ε₁ near −3.5 and a small ε₂.", "From 0.83 eV to 1.46 eV, ε₁ is negative for one polarisation and positive for another. But to count as hyperbolic it has to be larger in size than ε₂ in both, and no such range is 0.05 eV wide. Within that stretch it comes nearest at 1.24 eV, where ε is −76 + 71i at 22° from c and 7.5 + 55i at 16° from a.", "The remaining notes are on the crystal's structure and ground state.", "The crystal's relaxation moved far from the starting structure."]}, "run_times": {"this_property": ["r²SCAN single point with independent-particle optics (7 atoms, 432 k-points, 216-point k-mesh for the optics, 92 bands, k·p interpolation between the k-points): 1.7 min on 4 vCPUs (AMD EPYC)."]}}